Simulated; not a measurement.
{"formula": "VWCoIr", "space_group": "Pmmm", "property": "relaxed structure and formation energy", "method": {"name": "r²SCAN", "program": "dft", "known_error": "On magnetic metals in our tests, it missed measured formation enthalpies by 0.08 eV per atom and volumes by 2% on average. Its competing phases and elements may have used any of our builds. Put on one zero, their energies agreed within 0.13 meV per atom in nine of ten, but about one magnetic run in fifty ended in another state."}, "notes": ["A learned potential took the relaxation's first steps, and DFT finished it. No distortion of lower symmetry was looked for, except any that an order of spins or orbitals brings, so the crystal may be unstable against one.", "The values with spin–orbit coupling rest on a further run, with no atom moved and the spins started along c. All the others leave it out.", "The hull is built from a list of measured and predicted phases of these elements, in the same method. Most of those were relaxed by a learned potential and then loosely by DFT, which in a few left the potential's cell as it was.", "In our tests the cohesive energies of 22 transition metals missed by 0.4 eV per atom on average, and a compound carries its elements' errors in proportion.", "The states at the Fermi level are averaged over about 0.1 eV.", "Our list of phases has no other structure of this formula, so none was compared.", "r²SCAN puts the magnetic metals Cr, Fe and Co too low in energy beside many of their compounds, so one that has been made can seem unstable, most of all where that element is among its competing phases. In our tests, the formation energies of CoSb, Co₂P, Zr₂Co, HfCo₂, FeGe, FeSi and Cr₃Si lay about 0.1 to 0.2 eV per atom above measured ones, but those of Pt's alloys with Cr or Fe (CrPt₃, FePt, FePt₃ and Fe₃Pt) lay about as far below.", "r²SCAN can give a metal moments that are too large, or that the real one lacks, and can choose the wrong order."], "structure": {"cell": {"a": 3.716, "b": 3.739, "c": 3.844}, "sites": [["V", "1a", 0, 0, 0], ["W", "1d", 0.5, 0, 0.5], ["Co", "1g", 0, 0.5, 0.5], ["Ir", "1f", 0.5, 0.5, 0]], "relaxed_in": "r²SCAN", "before_relaxation": {"source": "a calculated one from the Alexandria database", "space_group": "Pmmm", "cell": {"a": 3.706, "b": 3.78, "c": 3.87}, "sites": [["V", "1a", 0, 0, 0], ["W", "1d", 0.5, 0, 0.5], ["Co", "1g", 0, 0.5, 0.5], ["Ir", "1f", 0.5, 0.5, 0]]}}, "values": {"formation_energy_eV_per_atom": -0.185, "energy_above_hull_meV_per_atom": 117, "cohesive_energy_eV_per_atom": 6.31, "band_gap_eV": 0.0, "states_at_fermi_level_per_eV_per_atom": 0.75, "unenhanced_sommerfeld_coefficient_mJ_per_K2_per_mol_of_atoms": 1.78, "density_g_per_cm3": 15.11, "volume_Å3_per_atom": 13.35, "magnetic_order": "antiferromagnetic", "kind_of_order_is_decided_in_this_method": true, "net_moment_μB_per_formula_unit": 0.0, "formation_energy_with_spin_orbit_eV_per_atom": -0.187, "band_gap_with_spin_orbit_eV": 0.0, "states_at_fermi_level_with_spin_orbit_per_eV_per_atom": 0.75, "dimensions_of_bonding": 3, "is_polar": false, "nearest_neighbours_Å": {"V–Ir": 2.64, "W–Co": 2.64}, "neighbours": {"V": "4 Ir at 2.64 Å, 4 W at 2.67 Å and 4 Co at 2.68 Å [cuboctahedron]", "W": "4 Co at 2.64 Å, 4 V at 2.67 Å and 4 Ir at 2.68 Å [cuboctahedron]", "Co": "4 W at 2.64 Å, 4 Ir at 2.67 Å and 4 V at 2.68 Å [cuboctahedron]", "Ir": "4 V at 2.64 Å, 4 Co at 2.67 Å and 4 W at 2.68 Å [cuboctahedron]"}, "shortest_distances_of_other_pairs_Å": {"V–V": 3.72, "W–W": 3.72, "Co–Co": 3.72, "Ir–Ir": 3.72}, "lowest_mixture_of_other_formulas": [{"formula": "VIr", "space_group": "Cmmm", "share_of_atoms": 0.5, "formation_energy_eV_per_atom": -0.605, "structure_is_from": "the Materials Project"}, {"formula": "Co", "share_of_atoms": 0.25}, {"formula": "W", "share_of_atoms": 0.25}], "energy_above_that_mixture_meV_per_atom": 117}, "notes_on_the_results": {"notes": ["The formation energy is relative to bcc V, bcc W, ferromagnetic fcc Co (lower in r²SCAN than its usual form) and fcc Ir."]}, "run_times": {"relaxation_and_ground_state": ["The learned potential PET-OMat, first guess at the structure, which DFT may not use (4 atoms): 9 s on 4 vCPUs (AMD EPYC).", "r²SCAN single point, 17 runs: from 5 s (4 atoms, 588 k-points, light settings) to 19 s (8 atoms, 294 k-points, spin-polarised, light settings) on 4 vCPUs (AMD EPYC), summing to 2.9 min.", "r²SCAN single point, 2 runs (spin-polarised): 15 s (16 atoms, 160 k-points, light settings) and 15 s (8 atoms, 800 k-points) on 16 vCPUs (AMD EPYC).", "r²SCAN relaxation, 2 runs (4 atoms, 686 k-points): 12 s (5 steps) and 15 s (6 steps) on 4 vCPUs (AMD EPYC).", "r²SCAN relaxation, 3 runs: from 14 s (8 atoms, 392 k-points, spin-polarised, 6 steps) to 25 s (4 atoms, 4,056 k-points, 6 steps) on 16 vCPUs (AMD EPYC), summing to 59 s.", "r²SCAN single point with band energies (8 atoms, 800 k-points, bands at 342 k-points, spin-polarised): 19 s on 16 vCPUs (AMD EPYC).", "r²SCAN single point with density of states (8 atoms, 160 k-points, 1,280-point k-mesh for the density of states, spin-polarised): 16 s on 16 vCPUs (AMD EPYC).", "r²SCAN+SOC single point with density of states (8 atoms, 160 k-points, 1,280-point k-mesh for the density of states): 36 s on 16 vCPUs (AMD EPYC).", "Together these used 56 vCPU-minutes."]}}